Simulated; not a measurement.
{"formula": "SrAgZn2Al", "space_group": "Imm2", "property": "relaxed structure and formation energy", "method": {"name": "r²SCAN", "program": "dft", "known_error": "On alloys and other crystals with few anions or none in our tests, it missed measured formation enthalpies by 0.05 eV per atom and volumes by 1.5% on average. Its competing phases and elements may have used any of our builds. Put on one zero, their energies agreed within 0.13 meV per atom in nine of ten, but about one magnetic run in fifty ended in another state."}, "notes": ["A learned potential took the relaxation's first steps, and DFT finished it. No distortion of lower symmetry was looked for, except any that an order of spins or orbitals brings, so the crystal may be unstable against one.", "The hull is built from a list of measured and predicted phases of these elements, in the same method. Most of those were relaxed by a learned potential and then loosely by DFT, which in a few left the potential's cell as it was.", "In our tests the cohesive energies of 22 transition metals missed by 0.4 eV per atom on average, and a compound carries its elements' errors in proportion.", "The states at the Fermi level are averaged over about 0.1 eV.", "A label such as Zn1 counts that element's sites, in the structure's order.", "The formation energy is relative to fcc Sr (ferromagnetic in r²SCAN, unlike the real metal; the moments lower that metal by about 8 meV per Sr atom), fcc Ag, hcp Zn and fcc Al.", "Our list of phases has no other structure of this formula, so none was compared."], "values": {"formation_energy_eV_per_atom": -0.242, "energy_above_hull_meV_per_atom": 50, "cohesive_energy_eV_per_atom": 2.48, "band_gap_eV": 0.0, "states_at_fermi_level_per_eV_per_atom": 0.49, "unenhanced_sommerfeld_coefficient_mJ_per_K2_per_mol_of_atoms": 1.16, "density_g_per_cm3": 5.56, "volume_Å3_per_atom": 21.11, "magnetic_order": "none", "dimensions_of_bonding": 3, "is_polar": true, "nearest_neighbours_Å": {"Zn–Zn": 2.56, "Zn–Al": 2.59, "Ag–Al": 2.64, "Sr–Zn": 3.36}, "neighbours": {"Sr": "8 Zn (4 at 3.36, 2 at 3.46 and 2 at 3.61 Å), 4 Ag at 3.36 Å and 4 Al (2 at 3.51 and 2 at 3.57 Å)", "Ag": "2 Al at 2.64 Å, 3 Zn (2 at 2.67 and 1 at 2.68 Å) and 4 Sr at 3.36 Å", "Zn1": "2 Zn at 2.56 Å, 2 Al at 2.59 Å, 1 Ag at 2.68 Å and 4 Sr at 3.36 Å", "Zn2": "2 Zn at 2.56 Å, 2 Ag at 2.67 Å, 4 Al at 3.08 Å and 4 Sr (2 at 3.46 and 2 at 3.61 Å) [distorted cuboctahedron]", "Al": "6 Zn (2 at 2.59 and 4 at 3.08 Å), 2 Ag at 2.64 Å and 4 Sr (2 at 3.51 and 2 at 3.57 Å) [distorted cuboctahedron]"}, "lowest_mixture_of_other_formulas": [{"formula": "SrZn2Al2", "space_group": "I4/mmm", "share_of_atoms": 0.342, "formation_energy_eV_per_atom": -0.329, "structure_is_by_analogy": true}, {"formula": "SrZn5", "space_group": "Pnma", "share_of_atoms": 0.316, "formation_energy_eV_per_atom": -0.26, "structure_is_from": "the Materials Project"}, {"formula": "Sr2Ag6Al3", "space_group": "R-3c", "share_of_atoms": 0.232, "formation_energy_eV_per_atom": -0.286, "structure_is_by_analogy": true}, {"formula": "SrAg2", "space_group": "Imma", "share_of_atoms": 0.111, "formation_energy_eV_per_atom": -0.287, "structure_is_from": "the Materials Project"}], "energy_above_that_mixture_meV_per_atom": 50}, "structure": {"cell": {"a": 4.355, "b": 4.351, "c": 11.143}, "sites": [["Sr", "2a", 0, 0, 0], ["Ag", "2a", 0, 0, 0.3797], ["Zn", "2a", 0, 0, 0.6202], ["Zn", "2b", 0, 0.5, 0.2413], ["Al", "2b", 0, 0.5, 0.7465]], "relaxed_in": "r²SCAN", "before_relaxation": {"source": "a calculated one from the Alexandria database", "space_group": "Imm2", "cell": {"a": 4.369, "b": 4.387, "c": 11.317}, "sites": [["Sr", "2a", 0, 0, 0], ["Ag", "2a", 0, 0, 0.3803], ["Zn", "2a", 0, 0, 0.6181], ["Zn", "2b", 0, 0.5, 0.2417], ["Al", "2b", 0, 0.5, 0.7461]]}}, "notes_on_the_results": {"notes": ["No lower state came from starting with parallel spins."]}, "run_times": {"relaxation_and_ground_state": ["The learned potential PET-MAD, first guess at the structure, which DFT may not use (5 atoms): 11 s on 4 vCPUs (AMD EPYC).", "r²SCAN single point, 5 runs (5 atoms): from 8 s (288 k-points, light settings) to 18 s (864 k-points) on 4 vCPUs (AMD EPYC), summing to 63 s.", "r²SCAN relaxation (5 atoms, 432 k-points, 5 steps): 24 s on 4 vCPUs (AMD EPYC).", "r²SCAN single point with band energies (5 atoms, 400 k-points, bands at 328 k-points): 33 s on 4 vCPUs (AMD EPYC).", "Together these used 8.7 vCPU-minutes."]}}